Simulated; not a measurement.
{"material": "amorphous Ge₀.₉Ca₀.₁O₁.₉ on Si₃Ge", "family": "amorphous insulators on silicon, germanium and other cubic channels", "design": {"channel": "Si3Ge", "host": "Ge", "guest": "Ca", "share": 0.1, "nitrogen": 0}, "what": "one cell of amorphous Ge₀.₉Ca₀.₁O₁.₉", "formula": "Ca4Ge36O76", "method": "Quenched from the melt with the learned potential PET-MAD, which also gave the vibrations, and relaxed with its cell in r²SCAN (our DFT code). The gap with vibrations is from one snapshot, so its difference from the gap at rest is noisy. A gap is at Γ. It passes over one filled level for every 20 anions, and up to as many empty ones that are spread over fewer than ten atoms. The optical permittivity is from r²SCAN in VASP.", "check_against_measurements": {"summary": "This method failed its check, against internal photoemission from one group on 12 channels and photoemission from seven groups on silicon. Between channels, a change in the insulator's conduction edge over the channel's valence edge was 0.68 eV off (root mean square), where 0.5 was allowed and predicting no change gives 0.70. A change of insulator was 0.69 eV off for electrons, against 0.64, and 0.87 for holes, against 0.92. Without silica, both were about twice as far off as predicting no change. Against internal photoemission, the conduction edges of insulators other than silica lay 0.5 eV too low on silicon, on average, and 0.5 eV too high on germanium. Barriers for holes were 0.7 eV too high on average, and Al₂O₃'s and HfO₂'s on silicon 0.9 to 2.3 eV too high. Nine of the alloy channels weren't compared, SiGe among them. The channel's gap, which the barrier for electrons subtracts, is unchecked, as are the density, the permittivity and the bonds.", "properties": {}}, "caveats": ["By our own rule, a cell is partly crystallised if its cations' strongest Bragg peak is over half a perfect crystal's. Glassy ones have 0.15 to 0.4 of it, and some lie between.", "The hybrid's gaps of these glasses can miss those of real films by about 2 eV either way. Silica's is 9.9 eV against a measured 8.9 (Afanas'ev and Stesmans, 2000)."], "quench_ps": 14.1, "partly_crystallised": false, "density_g_cm3": 3.604, "optical_permittivity_zz": 2.638, "gap_ev": {"r2scan": 3.224, "hse06": 4.378, "dielectric_dependent_pbe0": 6.47, "dielectric_dependent_pbe0_with_vibrations": 6.331}, "cations": {"Ca": {"anions_around": 5.75, "median_bond_angstrom": 2.401}, "Ge": {"anions_around": 4.083, "median_bond_angstrom": 1.756}}, "largest_force_left_ev_angstrom": 0.017, "structure_from_learned_potential": {"lattice_angstrom": [[12.326, 0.0, 0.0], [0.0, 12.326, 0.0], [0.0, 0.0, 12.326]], "sites_fractional": [["Ge", 0.7595, 0.4041, 0.5347], ["O", 0.5298, 0.2819, 0.5417], ["O", 0.0897, 0.539, 0.6918], ["O", 0.961, 0.4623, 0.8513], ["O", 0.9345, 0.7016, 0.58], ["O", 0.7883, 0.2189, 0.8196], ["Ge", 0.7634, 0.0131, 0.0013], ["Ca", 0.6815, 0.9663, 0.2898], ["O", 0.1096, 0.3826, 0.5094], ["Ge", 0.2647, 0.723, 0.2851], ["O", 0.9631, 0.3506, 0.0635], ["O", 0.8678, 0.4932, 0.5612], ["Ge", 0.0981, 0.4534, 0.807], ["Ge", 0.4719, 0.6532, 0.9992], ["O", 0.9907, 0.8031, 0.0643], ["O", 0.5154, 0.4262, 0.7286], ["O", 0.7019, 0.5713, 0.7262], ["Ge", 0.0835, 0.055, 0.1401], ["O", 0.5549, 0.6488, 0.112], ["O", 0.4101, 0.8137, 0.5685], ["Ge", 0.3567, 0.5428, 0.4293], ["Ge", 0.1428, 0.5129, 0.5607], ["O", 0.1756, 0.3598, 0.2972], ["O", 0.1443, 0.716, 0.2104], ["Ge", 0.9132, 0.4543, 0.9918], ["Ge", 0.4857, 0.3247, 0.9813], ["O", 0.5677, 0.1914, 0.7402], ["O", 0.7676, 0.4578, 0.9824], ["O", 0.0783, 0.6025, 0.4719], ["O", 0.7547, 0.1529, 0.2936], ["O", 0.9577, 0.2443, 0.6635], ["O", 0.8239, 0.6387, 0.3935], ["O", 0.365, 0.7911, 0.2091], ["O", 0.887, 0.0779, 0.4479], ["Ge", 0.3551, 0.8544, 0.081], ["Ge", 0.58, 0.3153, 0.6705], ["O", 0.7721, 0.8698, 0.4175], ["O", 0.3343, 0.1975, 0.2213], ["O", 0.6445, 0.4665, 0.4726], ["Ge", 0.6415, 0.2183, 0.2417], ["Ge", 0.2239, 0.2833, 0.1885], ["O", 0.5499, 0.1145, 0.2019], ["Ge", 0.1303, 0.0264, 0.5595], ["O", 0.4354, 0.1968, 0.0165], ["O", 0.3836, 0.39, 0.9095], ["O", 0.1441, 0.939, 0.1917], ["Ge", 0.8546, 0.1581, 0.7101], ["Ca", 0.7035, 0.9333, 0.5783], ["O", 0.7828, 0.289, 0.4543], ["O", 0.1792, 0.5043, 0.9099], ["Ca", 0.8885, 0.2336, 0.1668], ["Ge", 0.6552, 0.1843, 0.8523], ["Ge", 0.4221, 0.1233, 0.1365], ["Ge", 0.5016, 0.7047, 0.5596], ["O", 0.4843, 0.644, 0.684], ["Ge", 0.5704, 0.5574, 0.7583], ["O", 0.9739, 0.0703, 0.2338], ["O", 0.0564, 0.0178, 0.0058], ["Ge", 0.6794, 0.4233, 0.0892], ["Ge", 0.2721, 0.827, 0.5387], ["Ge", 0.0784, 0.2172, 0.7366], ["O", 0.1536, 0.3369, 0.7479], ["Ge", 0.0318, 0.7973, 0.6255], ["O", 0.7683, 0.8583, 0.7234], ["O", 0.2574, 0.9667, 0.554], ["O", 0.9278, 0.0523, 0.7796], ["O", 0.348, 0.5884, 0.0312], ["O", 0.9574, 0.4755, 0.3583], ["O", 0.766, 0.1129, 0.6127], ["O", 0.1152, 0.0946, 0.4343], ["O", 0.1287, 0.1894, 0.1379], ["O", 0.7192, 0.3482, 0.6585], ["O", 0.4107, 0.4163, 0.4051], ["O", 0.8618, 0.1234, 0.0086], ["O", 0.7103, 0.2896, 0.1358], ["O", 0.8564, 0.7152, 0.8913], ["Ge", 0.0566, 0.3767, 0.3755], ["O", 0.9841, 0.2586, 0.3378], ["O", 0.1725, 0.7625, 0.62], ["Ge", 0.6784, 0.6523, 0.1775], ["Ge", 0.9932, 0.1194, 0.3692], ["O", 0.9545, 0.5792, 0.0473], ["O", 0.2907, 0.5865, 0.3128], ["O", 0.7218, 0.9665, 0.1205], ["O", 0.0262, 0.9287, 0.5662], ["O", 0.3805, 0.9933, 0.1014], ["O", 0.5363, 0.4172, 0.0785], ["O", 0.634, 0.7498, 0.5289], ["O", 0.4666, 0.6294, 0.4459], ["O", 0.9973, 0.8144, 0.7639], ["O", 0.6557, 0.0586, 0.9164], ["O", 0.7107, 0.5141, 0.1949], ["O", 0.6474, 0.7271, 0.2944], ["O", 0.861, 0.9308, 0.9319], ["Ge", 0.2914, 0.4663, 0.9873], ["Ge", 0.8941, 0.7047, 0.0293], ["O", 0.5381, 0.5883, 0.8943], ["O", 0.26, 0.38, 0.0938], ["O", 0.7809, 0.7248, 0.1115], ["O", 0.1484, 0.116, 0.6683], ["Ge", 0.7598, 0.1464, 0.4599], ["O", 0.6121, 0.2989, 0.9235], ["Ge", 0.8653, 0.8428, 0.8173], ["Ge", 0.7267, 0.7395, 0.4137], ["Ge", 0.12, 0.8176, 0.1152], ["Ca", 0.8705, 0.595, 0.7316], ["O", 0.281, 0.5405, 0.5501], ["O", 0.6483, 0.0623, 0.4495], ["O", 0.0525, 0.1957, 0.8754], ["O", 0.2272, 0.8283, 0.0223], ["Ge", 0.5414, 0.3736, 0.4342], ["O", 0.569, 0.3143, 0.3102], ["O", 0.4436, 0.7936, 0.9879], ["Ge", 0.9348, 0.5833, 0.4633], ["Ge", 0.9679, 0.0867, 0.916], ["O", 0.2447, 0.7943, 0.4043]]}, "structure_after_r2scan": {"lattice_angstrom": [[12.171, -0.294, 0.097], [-0.294, 12.362, -0.217], [0.097, -0.217, 12.234]], "sites_fractional": [["Ge", 0.7526, 0.4014, 0.5381], ["O", 0.5136, 0.2767, 0.5441], ["O", 0.0961, 0.5423, 0.6983], ["O", 0.961, 0.4557, 0.8513], ["O", 0.9349, 0.6974, 0.5863], ["O", 0.7875, 0.224, 0.8214], ["Ge", 0.7547, 0.016, 0.9998], ["Ca", 0.7142, 0.9543, 0.292], ["O", 0.1078, 0.3873, 0.5119], ["Ge", 0.2671, 0.7214, 0.2811], ["O", 0.9689, 0.3629, 0.0714], ["O", 0.8683, 0.4885, 0.5627], ["Ge", 0.1005, 0.452, 0.8075], ["Ge", 0.4788, 0.6554, 0.0009], ["O", 0.9916, 0.8108, 0.0648], ["O", 0.5084, 0.4237, 0.7307], ["O", 0.7014, 0.5697, 0.7144], ["Ge", 0.0794, 0.0535, 0.1341], ["O", 0.5537, 0.654, 0.1196], ["O", 0.414, 0.8122, 0.5764], ["Ge", 0.3572, 0.5434, 0.4184], ["Ge", 0.1446, 0.5194, 0.5628], ["O", 0.1785, 0.3646, 0.2982], ["O", 0.1412, 0.7205, 0.2133], ["Ge", 0.9175, 0.4574, 0.9953], ["Ge", 0.4812, 0.3257, 0.9837], ["O", 0.5584, 0.1892, 0.7444], ["O", 0.7708, 0.46, 0.9893], ["O", 0.0806, 0.6042, 0.4748], ["O", 0.754, 0.1496, 0.2899], ["O", 0.9616, 0.2435, 0.6609], ["O", 0.8246, 0.6338, 0.3978], ["O", 0.3665, 0.7972, 0.2063], ["O", 0.8834, 0.0786, 0.4474], ["Ge", 0.3595, 0.8532, 0.0756], ["Ge", 0.5691, 0.3106, 0.6731], ["O", 0.7899, 0.8675, 0.4341], ["O", 0.3272, 0.1939, 0.2195], ["O", 0.6386, 0.461, 0.4788], ["Ge", 0.642, 0.2136, 0.2416], ["Ge", 0.2238, 0.2833, 0.1888], ["O", 0.5476, 0.1164, 0.186], ["Ge", 0.1373, 0.0256, 0.5505], ["O", 0.423, 0.1978, 0.0109], ["O", 0.3859, 0.3918, 0.909], ["O", 0.1478, 0.9462, 0.1839], ["Ge", 0.8524, 0.1609, 0.7098], ["Ca", 0.6951, 0.9333, 0.5847], ["O", 0.7756, 0.2863, 0.4543], ["O", 0.1773, 0.4987, 0.9188], ["Ca", 0.8953, 0.2368, 0.1672], ["Ge", 0.6513, 0.1866, 0.8532], ["Ge", 0.417, 0.1241, 0.1302], ["Ge", 0.5001, 0.7014, 0.5627], ["O", 0.4809, 0.6384, 0.6854], ["Ge", 0.5694, 0.5561, 0.7555], ["O", 0.9685, 0.0631, 0.2318], ["O", 0.0558, 0.0204, 0.997], ["Ge", 0.6802, 0.4223, 0.0964], ["Ge", 0.2774, 0.8289, 0.541], ["Ge", 0.0819, 0.2165, 0.733], ["O", 0.1589, 0.3394, 0.7446], ["Ge", 0.0323, 0.8011, 0.626], ["O", 0.7567, 0.8551, 0.7271], ["O", 0.2657, 0.9694, 0.5449], ["O", 0.9193, 0.054, 0.7729], ["O", 0.3508, 0.5907, 0.0327], ["O", 0.9582, 0.4724, 0.3579], ["O", 0.7581, 0.1156, 0.6135], ["O", 0.1177, 0.0924, 0.4274], ["O", 0.1184, 0.1927, 0.1389], ["O", 0.7115, 0.3444, 0.6614], ["O", 0.4053, 0.4145, 0.4012], ["O", 0.8599, 0.1261, 0.009], ["O", 0.7158, 0.2947, 0.1436], ["O", 0.854, 0.7169, 0.888], ["Ge", 0.057, 0.378, 0.3771], ["O", 0.9854, 0.255, 0.3404], ["O", 0.1739, 0.77, 0.626], ["Ge", 0.6791, 0.6552, 0.1825], ["Ge", 0.9936, 0.1169, 0.3674], ["O", 0.962, 0.5895, 0.038], ["O", 0.2944, 0.5855, 0.3012], ["O", 0.7102, 0.9617, 0.1154], ["O", 0.0311, 0.9244, 0.5563], ["O", 0.3751, 0.9939, 0.0872], ["O", 0.5351, 0.415, 0.0872], ["O", 0.636, 0.7486, 0.5352], ["O", 0.4712, 0.6308, 0.4403], ["O", 0.995, 0.8303, 0.7633], ["O", 0.6498, 0.0617, 0.9154], ["O", 0.7077, 0.5198, 0.2022], ["O", 0.6595, 0.736, 0.3009], ["O", 0.8571, 0.9369, 0.9294], ["Ge", 0.2929, 0.4654, 0.9897], ["Ge", 0.895, 0.7084, 0.0252], ["O", 0.5492, 0.5913, 0.8956], ["O", 0.2708, 0.3782, 0.0968], ["O", 0.7834, 0.7266, 0.1124], ["O", 0.1531, 0.1176, 0.6618], ["Ge", 0.7553, 0.1436, 0.4608], ["O", 0.6115, 0.3007, 0.9288], ["Ge", 0.8588, 0.8434, 0.8148], ["Ge", 0.7356, 0.7385, 0.4242], ["Ge", 0.1231, 0.8175, 0.1155], ["Ca", 0.8727, 0.5858, 0.7361], ["O", 0.2841, 0.5508, 0.5438], ["O", 0.6476, 0.049, 0.4451], ["O", 0.0526, 0.1951, 0.8718], ["O", 0.2302, 0.8171, 0.0188], ["Ge", 0.5313, 0.367, 0.4373], ["O", 0.5632, 0.3021, 0.3149], ["O", 0.4544, 0.7937, 0.986], ["Ge", 0.9348, 0.5806, 0.4656], ["Ge", 0.9637, 0.0839, 0.9116], ["O", 0.2511, 0.785, 0.4077]]}, "run_times": ["r²SCAN and HSE06 on the channel's crystal in our DFT code (8 atoms): 120 s on 16 vCPUs (Intel Xeon).", "melt, quench and vibrations of the glass with PET-MAD, 6 runs (116 atoms): 1,270 to 2,792 s each on 4 vCPUs (AMD EPYC, Intel Xeon).", "r²SCAN relaxation of the glass in our DFT code, 6 runs (116 atoms): 188 to 1,297 s each on 16 vCPUs (AMD EPYC, Intel Xeon).", "levels of the glass in our DFT code, once with HSE06 and twice with dielectric-dependent PBE0, 6 runs (116 atoms): 676 to 1,976 s each on 16 vCPUs (AMD EPYC, Intel Xeon).", "melt and quench of the insulator on the channel with PET-MAD, 10 runs (232 atoms): 1,147 to 1,964 s each on 16 vCPUs (AMD EPYC).", "r²SCAN relaxation of the stack in our DFT code, 10 runs (232 atoms): 251 to 409 s each on 16 vCPUs (AMD EPYC, Intel Xeon)."]}